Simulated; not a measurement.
{"formula": "Cs2Ag2TiTe4", "space_group": "C222", "property": "electric field gradients and quadrupole couplings", "method": {"name": "r²SCAN+rVV10", "program": "dft", "known_error": "In our tests on 74 crystals, 83 quadrupole couplings of various elements lay typically 10% from the measured ones, and within 25% four times in five, though small ones can be far off."}, "notes": ["The gradients are for atoms at rest. Vzz is the tensor's principal value of largest size. A coupling is the size of eQVzz/h, for the isotope's tabulated quadrupole moment Q (Stone, IAEA, INDC(NDS)-0833, 2021). A site's number counts its element's sites in the structure's order.", "Spin–orbit coupling is left out, which can move the gradients at and beside Te. In our tests it moved some heavy elements' by next to nothing, and Bi's in Bi₂Se₃ by over half.", "The remaining notes are on the crystal's structure and ground state.", "r²SCAN+rVV10 puts Cu's and Ag's filled d levels too high, so such a compound's gap is typically 0.6 to 1.1 eV too narrow, and can close."], "structure": {"cell": {"a": 6.501, "b": 15.017, "c": 6.483}, "sites": [["Cs", "4k", 0.25, 0.25, 0.2655], ["Ag", "2a", 0, 0, 0], ["Ag", "2c", 0.5, 0, 0.5], ["Ti", "2b", 0, 0.5, 0], ["Te", "8l", 0.2324, 0.3955, 0.7692]], "relaxed_in": "r²SCAN+rVV10", "starting_structure": "a calculated one, made by putting other elements into a structure from the Materials Project or the Crystallography Open Database and relaxing it with the learned potential PET-OMat"}, "values": {"sites": {"Cs": {"Vzz_1e21_V_per_m2": -4.07, "asymmetry": 0.44, "isotope": "133Cs", "quadrupole_coupling_size_MHz": 0.337, "highest_NQR_line_MHz": 0.071}, "Ag1": {"Vzz_1e21_V_per_m2": -3.08, "asymmetry": 0.52}, "Ag2": {"Vzz_1e21_V_per_m2": -3.15, "asymmetry": 0.56}, "Ti": {"Vzz_1e21_V_per_m2": -1.08, "asymmetry": 0.03, "Vzz_axis": "along b", "isotope": "49Ti", "quadrupole_coupling_size_MHz": 6.48, "highest_NQR_line_MHz": 1.39}, "Te": {"Vzz_1e21_V_per_m2": 12.7, "asymmetry": 0.75}}}, "ground_state": {"method": "r²SCAN+rVV10", "program": "dft", "energy_above_hull_meV_per_atom": 0, "magnetic_order": "none"}, "run_times": {"this_property": ["r²SCAN+rVV10 single point with electric field gradients (9 atoms, 128 k-points): 55 s on 4 vCPUs (Intel Xeon)."]}}